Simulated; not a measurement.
{"material": "amorphous Ti₈₅Hf₁₅ oxide", "nominal_atomic_percent": {"Hf": 5.0, "O": 66.67, "Ti": 28.33}, "how_its_cells_were_made": "The learned potential PET-MAD-S 1.6 cooled 6 melts of about 99 atoms (starting temperature 2700 to 3600 K) at 59 to 79 K/ps, with its pressure corrected to DFT's, to 45% of their starting temperature, and then to 300 K in a few ps. VASP, in r²SCAN+rVV10 without spin, then relaxed each glass's atoms and volume at 0 K. Springs kept the hot anions from pairing. So fast a quench leaves more disorder than a real glass has, and the composition may really crystallise or unmix.", "cell": "Number 3 of 6. One cell's values scatter about the glass's.", "atoms_in_the_cell": {"Hf": 5, "O": 66, "Ti": 28}, "structure": {"method": "A learned potential's quench, last relaxed in r²SCAN+rVV10 by our DFT code.", "cubic_cell_side_angstrom": 10.44, "positions_angstrom": {"Hf": [[3.3, 0.32, 3.96], [6.58, 5.56, 3.9], [10.14, 9.33, 9.43], [7.74, 0.55, 7.6], [9.51, 4.48, 1.25]], "O": [[6.8, 6.73, 8.08], [9.59, 8.55, 4.88], [7.46, 7.05, 5.59], [7.94, 3.28, 0.43], [0.21, 6.37, 4.39], [0.01, 3.9, 3.18], [10.27, 2.61, 1.1], [9.08, 7.73, 8.76], [3.01, 3.63, 7.6], [6.0, 3.43, 3.98], [7.78, 4.42, 2.52], [3.52, 5.0, 9.98], [0.56, 3.81, 5.84], [8.93, 5.7, 10.08], [3.27, 9.42, 7.17], [3.55, 4.07, 5.23], [3.7, 9.19, 2.82], [6.74, 8.41, 10.35], [1.23, 6.83, 9.09], [1.06, 1.6, 6.91], [2.15, 2.25, 4.17], [10.27, 0.81, 3.07], [4.53, 1.65, 3.1], [0.65, 4.38, 8.29], [0.85, 8.49, 0.51], [8.34, 10.36, 9.44], [9.39, 6.27, 6.77], [2.1, 0.69, 2.11], [7.25, 9.67, 3.75], [3.55, 1.34, 5.99], [5.67, 10.21, 8.35], [4.92, 9.72, 5.16], [7.98, 6.81, 3.1], [7.3, 2.05, 8.94], [7.62, 1.08, 1.46], [6.24, 1.41, 6.29], [4.73, 5.16, 2.84], [2.9, 7.11, 4.54], [10.23, 0.3, 0.44], [6.25, 5.39, 10.36], [5.89, 4.27, 7.88], [8.67, 2.03, 6.41], [8.1, 4.43, 5.18], [5.02, 7.23, 1.34], [5.52, 7.36, 3.96], [7.39, 9.27, 6.53], [0.94, 4.81, 0.29], [9.2, 9.1, 2.07], [9.92, 2.02, 8.9], [8.6, 4.33, 7.87], [1.01, 8.48, 3.06], [2.8, 3.28, 1.99], [10.23, 6.39, 1.8], [1.05, 8.05, 6.72], [9.73, 9.92, 7.28], [7.88, 1.85, 3.77], [3.52, 6.43, 7.33], [5.75, 5.33, 5.77], [3.82, 8.21, 9.47], [2.34, 2.3, 10.11], [4.53, 0.23, 0.52], [5.43, 3.2, 1.2], [4.76, 2.42, 9.48], [2.73, 6.46, 1.71], [1.77, 9.88, 5.08], [1.49, 9.7, 8.66]], "Ti": [[2.62, 7.84, 8.14], [6.47, 8.64, 4.93], [8.99, 8.15, 6.5], [9.55, 7.57, 3.12], [6.25, 3.42, 9.56], [5.19, 9.32, 9.93], [4.65, 0.11, 6.78], [4.63, 5.57, 0.96], [6.95, 2.8, 2.21], [1.06, 2.31, 2.48], [7.33, 5.49, 6.88], [2.17, 3.95, 9.44], [9.98, 4.75, 4.72], [4.29, 4.87, 6.89], [2.28, 2.77, 6.04], [7.36, 6.85, 9.76], [7.21, 2.56, 5.25], [1.3, 6.63, 0.7], [8.82, 1.58, 10.32], [9.93, 3.04, 7.47], [0.7, 9.85, 1.87], [3.92, 1.95, 0.62], [9.98, 5.89, 8.51], [3.96, 3.39, 3.46], [3.9, 7.46, 2.96], [1.22, 10.17, 6.9], [8.48, 0.21, 2.82], [1.39, 7.94, 4.86]]}}, "density": {"method": "The volume that VASP's r²SCAN+rVV10 gave after the learned potential's quench.", "known_error": "It was 4% from the measured density (root mean square) in 45 oxide glasses and dense films.", "g_per_cm3": 4.8}, "thermal_conductivity": {"method": "Calculated by the harmonic theory of Allen and Feldman, in r²SCAN+rVV10 without spin, by our plane-wave PAW DFT code. That relaxed the cell's atoms again at its volume, to 0.003 eV/Å, and found its force constants by perturbation theory, at 500 eV and Γ. They were interpolated to 4×4×4 wavevectors, with the long-ranged forces of the Born charges. A mode's diffusivity sums its couplings to the others by the heat flux, and we gave that sum's delta function a Gaussian's standard deviation of 1.2 meV, which is four spacings of the lower half of the modes. The modes have Bose–Einstein statistics, and the structure is frozen at every temperature. Anharmonicity, the long free paths of sound waves, any electrons' heat and a film's interfaces are left out.", "known_error": "It usually reads low, and it failed its check on films. For about 55 bulk oxide glasses at room temperature, it gave a median 0.8 of the measured value, and 0.65 to 1.1 for eight in ten. About a quarter of those were measured as diffusivities, which we multiplied by our own heat capacities. For 19 oxide and nitride films the median was 0.8 too, but that range was 0.5 to 1.6, and it predicted the changes between one laboratory's films no better than assuming none. In–Zn and In–Ga–Zn oxides read 0.45 to 0.75, and no oxide of Hf or Zr could be checked. Other temperatures are nearly unchecked, and the cold values can be much lower still, as Si₃N₄'s was at 100 K.", "at_300_k_w_per_m_k": 1.11, "along_x_y_and_z_at_300_k_w_per_m_k": [1.11, 1.13, 1.08], "by_temperature_w_per_m_k": {"100 K": 0.485, "150 K": 0.719, "200 K": 0.892, "250 K": 1.02, "300 K": 1.11, "400 K": 1.22, "500 K": 1.29, "600 K": 1.32}}, "dielectric_response": {"method": "Perturbation theory in r²SCAN+rVV10 by our DFT code, on a shifted 2×2×2 mesh, with the ions' part from the harmonic modes at Γ. One soft mode can dominate that part in a cell.", "known_error": "These weren't themselves checked against measurements. In 356 oxide cells both constants were a median 2% above those of a method in VASP, whose static constant erred by about 25% against measured oxides. That one was 1.6 to 1.8 times too high for five of nine films with much La or Zr, and only 0.4 to 0.6 of the four highest measured constants, those of Nb₂O₅, SrTa₂O₆, LaLuO₃ and a bismuth borate.", "electronic_dielectric_constant": 5.39, "static_dielectric_constant": 33.6, "mean_born_charges_e": {"Hf": 5.36, "O": -2.62, "Ti": 5.22}}, "run_times": ["r²SCAN+rVV10 relaxation, perturbation theory with a field and Allen–Feldman sums in our DFT code (99 atoms): 640 s on 16 vCPUs (AMD EPYC)."]}